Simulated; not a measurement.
{"material": "Fm-3m Rh₂P(110) on Pm-3m ScRh₃(110)", "family": "joints between two conductors", "design": {"substrate": "ScRh3", "film": "Rh2P", "fit": 1}, "method": "One abrupt interface between two stoichiometric slabs in vacuum, at 0 K, with the film strained to the substrate. Indices are on the axes of each space group's standard setting. Each crystal was relaxed beforehand in r²SCAN+rVV10 in VASP. The learned potential PET-MAD ranked its faces and endings, and with D3 chose the arrangement, and but for magnetic metals and some other magnets set the film's thinning and inner displacements and each slab's far face, which DFT holds as they are. r²SCAN+rVV10 in our DFT code (PAW, 480 eV, dipole correction) relaxed up to 6 Å on each side of the interface, and the same atoms of each slab alone, for up to three pairs of endings. The values are those of the pair with the highest work of separation less the cost of its two cuts, which is the potential's less what the bare slabs gain in DFT.", "check_against_measurements": {"summary": "The works were compared with published values for 30 pairs. The 6 pairs of solid elements, whose values rest on estimated surface energies, were 0.27 J/m² off (root mean square), but the 24 of a metal on a carbide, nitride or boride, mostly measured as liquid drops and then raised by 28% (the median by which the solid metals' calculated surface energies exceed their liquids' measured surface tensions), were 1.3 J/m² too high on average, and their differences hardly beat predicting none (1.15 against 1.26 J/m²). The work functions of 41 faces, nearly all of elements, were 0.31 eV off, and 0.11 eV too low on average. Works between other compounds, and the distance, are unchecked. About a fifth of the library was added after this comparison: most of its magnets, ordered alloys and semimetals, every crystal of over 24 atoms, and those with Pr, Nd or a noble gas.", "properties": {"work of separation": {"bar": "missed, with an error in a change of 1.18 J/m², against a bar of 0.45 and 1.44 for predicting no change", "least_change_taken_as_resolved": "1.45 J/m²"}, "contact potential": {"bar": "missed, with an error in a change of 0.41 eV, against a bar of 0.30 and 0.82 for predicting no change", "least_change_taken_as_resolved": "0.45 eV"}}}, "warnings": ["Nothing tests how far the two crystals would react in time, or whether this interface could be grown. Other faces, endings or oxygen contents can give very different values."], "substrate": {"formula": "ScRh3", "space_group": "Pm-3m", "lattice_lengths_A": [3.891, 3.891, 3.891], "face": "(110)", "cells_in_the_ending": 1, "outer_planes_before_relaxing": "Rh₂, ScRh at 1.4 Å, Rh₂ at 2.8 Å", "on_the_relaxed_bare_face": "each element's outermost atom lies at a depth of 0.0 Å for Rh and 1.2 Å for Sc", "bare_work_function_eV": 4.45}, "film": {"formula": "Rh2P", "space_group": "Fm-3m", "lattice_lengths_A": [5.498, 5.498, 5.498], "face": "(110)", "cells_in_the_ending": 1, "outer_planes_before_relaxing": "Rh₂P, Rh₂P at 1.9 Å", "on_the_relaxed_bare_face": "each element's outermost atom lies at a depth of 0.0 Å for Rh and 0.0 Å for P", "note": "The lattice lengths are the unstrained crystal's, and the bare levels the strained film's.", "bare_work_function_eV": 4.88}, "fit": "1 cell of Rh₂P(110) on 1 of ScRh₃(110), with [1-10] along [001], in 21.4 Å² and 38 atoms; the film is strained by +0.1% and +0.1% in the plane and +0.0% along its normal", "values": {"work_of_separation_J_per_m2": 4.18, "shortest_distance_across_A": 2.29, "contact_potential_eV": 0.43}, "standard_errors": {"work_of_separation_J_per_m2": 0.06, "contact_potential_eV": 0.31, "shortest_distance_across_A": 0.07}, "definitions": {"work_of_separation_J_per_m2": "The energy to part the interface into two relaxed slabs, with the film still strained.", "shortest_distance_across_A": "The shortest distance between an atom of the substrate and one of the film.", "contact_potential_eV": "The film's work function less the substrate's, on the bare faces that join.", "standard_errors": "Rough allowances for tied endings, a field in a slab, charge in r²SCAN's bands or a semimetal's gap on the k-mesh. They aren't statistical, and leave out the method's own error."}, "search": ["the learned potential PET-MAD, with D3's dispersion, relaxed 32 placings of 2 pairs of endings, and has a work of separation of 4.39 J/m² for this one", "ScRh₃ ends, before relaxing and in one cell of its face, in Rh₂, ScRh at 1.4 Å, Rh₂ at 2.8 Å", "Rh₂P ends, before relaxing and in one cell of its face, in Rh₂P, Rh₂P at 1.9 Å"], "other_endings": ["in the same DFT with ScRh₃ ending in ScRh, Rh₂ at 1.4 Å, ScRh at 2.8 Å, which ranks 0.12 J/m² behind: contact potential +1.05 eV and work of separation 4.05 J/m², with a bare work function of 3.83 eV for ScRh₃ and P–Rh nearest across (its joined cell's furthest atom, of P, moved 0.21 Å)", "another pair of endings ties with the first, in this ranking or in the potential's alone, so its values could have come first"], "bonding": "shortest distance across 2.29 Å (P–Rh, the film's atom first); contacts within 1.17 times their covalent radii and 0.7 Å of both atoms' shortest: P–Rh 9.3 per nm² at 2.29–2.39 Å, Rh–Rh 23.4 per nm² at 2.66–3.20 Å, Rh–Sc 4.7 per nm² at 3.29 Å", "structure": {"cell_A": [[3.891, 0.0, 0.0], [0.0, 5.503, 0.0], [0.0, 0.0, 38.4]], "symbols": "Sc Rh Rh Rh Sc Rh Rh Rh Sc Rh Rh Rh Sc Rh Rh Rh Sc Rh Rh Rh Rh Rh P Rh Rh P Rh Rh P Rh Rh P Rh Rh P Rh Rh P", "substrate_atoms": 20, "positions_from_the_learned_potential_A": [[0.01, 2.75, 7.43], [0.0, 5.5, 7.46], [1.95, 4.14, 8.69], [1.95, 1.36, 8.69], [0.0, 0.0, 10.11], [0.0, 2.75, 10.04], [1.95, 1.38, 11.45], [1.95, 4.12, 11.45], [0.0, 2.75, 12.82], [0.0, 0.0, 12.82], [1.95, 4.13, 14.2], [1.95, 1.38, 14.2], [3.89, 5.5, 15.58], [3.89, 2.75, 15.57], [1.94, 1.38, 16.91], [1.94, 4.11, 16.94], [3.89, 2.75, 18.31], [3.89, 5.47, 18.4], [1.94, 4.15, 19.61], [1.94, 1.26, 19.53], [1.94, 3.94, 30.97], [1.94, 1.18, 30.97], [3.88, 5.31, 30.95], [3.88, 1.19, 29.06], [3.88, 3.93, 29.06], [1.94, 2.56, 29.11], [1.94, 3.94, 27.15], [1.94, 1.19, 27.15], [3.88, 5.32, 27.15], [3.88, 1.19, 25.22], [3.88, 3.94, 25.23], [1.94, 2.56, 25.22], [1.94, 3.95, 23.32], [1.94, 1.19, 23.29], [3.88, 5.32, 23.26], [3.88, 1.12, 21.34], [3.88, 3.89, 21.4], [1.94, 2.58, 21.4]], "relaxed_positions_A": [[0.01, 2.75, 7.43], [0.0, 5.5, 7.46], [1.95, 4.14, 8.69], [1.95, 1.36, 8.69], [0.0, 0.0, 10.11], [0.0, 2.75, 10.04], [1.95, 1.38, 11.45], [1.95, 4.12, 11.45], [0.0, 2.75, 12.82], [0.0, 0.0, 12.82], [1.95, 4.13, 14.2], [1.95, 1.38, 14.2], [3.89, 5.49, 15.6], [3.89, 2.75, 15.56], [1.94, 1.4, 16.9], [1.94, 4.11, 16.92], [3.89, 2.76, 18.32], [3.89, 5.49, 18.36], [1.94, 4.17, 19.61], [1.94, 1.26, 19.54], [1.94, 3.96, 31.0], [1.94, 1.2, 31.0], [3.89, 5.33, 30.98], [3.89, 1.21, 29.09], [3.89, 3.95, 29.09], [1.94, 2.58, 29.14], [1.94, 3.95, 27.18], [1.94, 1.2, 27.18], [3.89, 5.33, 27.17], [3.89, 1.2, 25.23], [3.89, 3.96, 25.24], [1.94, 2.58, 25.24], [1.94, 3.97, 23.32], [1.94, 1.2, 23.29], [3.89, 5.33, 23.29], [3.89, 1.14, 21.35], [3.89, 3.9, 21.41], [1.94, 2.59, 21.4]], "largest_force_eV_per_A": 0.02}, "run_times": ["structure search with the learned potential PET-MAD and D3 (38 atoms): 105 s on 16 vCPUs (AMD EPYC).", "r²SCAN+rVV10 relaxation of a slab in our DFT code, 5 runs (18 to 38 atoms): 20 to 158 s each on 16 vCPUs (Intel Xeon).", "r²SCAN+rVV10 single point of a slab in our DFT code, 5 runs (18 to 38 atoms): 17 to 114 s each on 16 vCPUs (AMD EPYC, Intel Xeon)."]}